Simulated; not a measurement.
{"formula": "Pd5SnP", "space_group": "P4/mmm", "property": "Mössbauer parameters", "of": {"nucleus": "119Sn"}, "method": {"name": "r²SCAN", "program": "dft", "known_error": "In our tests its isomer shifts missed 27 measured ones by 0.12 mm/s on average, and its splittings were typically a quarter off, and too large for tin(II)."}, "notes": ["The parameters are for atoms at rest. The splitting has the sign of eQVzz, for the excited nucleus's tabulated quadrupole moment Q of −132 mb (Stone, IAEA, INDC(NDS)-0833, 2021).", "The isomer shift is against CaSnO₃ or SnO₂, from the density at the nucleus by a straight line that is fitted to measured shifts. How well it ranks similar crystals hasn't been tested.", "Spin–orbit coupling is left out, which can move the gradients at and beside Sn. In our tests it moved some heavy elements' by next to nothing, and Bi's in Bi₂Se₃ by over half."], "values": {"sites": {"Sn": {"isomer_shift_mm_per_s": 1.58, "quadrupole_splitting_mm_per_s": -0.24, "Vzz_1e21_V_per_m2": 2.86, "asymmetry": 0, "Vzz_axis": "along c"}}}, "structure": {"cell": {"a": 3.963, "c": 6.955}, "sites": [["Pd", "1a", 0, 0, 0], ["Pd", "4i", 0, 0.5, 0.2988], ["Sn", "1c", 0.5, 0.5, 0], ["P", "1b", 0, 0, 0.5]], "relaxed_in": "r²SCAN", "starting_structure": "a calculated one from the Materials Project"}, "ground_state": {"method": "r²SCAN", "program": "dft", "energy_above_hull_meV_per_atom": 0, "magnetic_order": "none"}, "notes_on_the_results": {"notes": ["By Löwdin's projections, Sn's valence shell holds 1.40 s and 2.65 p electrons, of which the p orbital along the axis of Vzz holds 0.89 electrons, and the two across it 0.88 each on average. These counts move charge from anions to cations, so they compare only between sites with like neighbours, and to about 0.03 electron. So small an imbalance says little about the gradient. In a few test crystals an s electron was worth about +3.6 mm/s of shift, and a p electron −0.4."]}, "run_times": {"this_property": ["r²SCAN single point with electric field gradients (7 atoms, 3,600 k-points): 7 s on 16 vCPUs (AMD EPYC).", "r²SCAN single point with electric field gradients (7 atoms, 1,690 k-points): 12 s on 4 vCPUs (AMD EPYC).", "r²SCAN single point (7 atoms, 810 k-points): 10 s on 4 vCPUs (AMD EPYC).", "Together these used 3.3 vCPU-minutes."]}}